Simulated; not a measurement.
{"formula": "Ag3TaI2F6", "space_group": "C2/m", "property": "band gap", "method": {"name": "HSE06, without phonons or spin–orbit coupling, but for the values that name the coupling", "program": "dft", "known_error": "In our tests on nine compounds of Cu with an early transition metal, HSE06 was usually too wide, by 0.3 eV on average, and in two such oxides of Ag it was within 0.25."}, "notes": ["The change that spin–orbit coupling makes to the gap is from HSE06 made self-consistent with it."], "values": {"band_gap_eV": 3.52, "gap_type": "direct", "valence_top_at": "Γ", "conduction_bottom_at": "Γ", "least_direct_gap_eV": 3.52, "band_gap_with_spin_orbit_eV": 3.46, "gap_type_with_spin_orbit": "indirect", "least_direct_gap_with_spin_orbit_eV": 3.49}, "structure": {"cell": {"a": 14.233, "b": 7.379, "c": 4.848, "beta": 92.61}, "sites": [["Ag", "2a", 0, 0, 0], ["Ag", "4f", 0.25, 0.25, 0.5], ["Ta", "2d", 0, 0.5, 0.5], ["I", "4i", 0.1883, 0, 0.1265], ["F", "4i", 0.3884, 0, 0.7039], ["F", "8j", 0.0544, 0.3152, 0.732]], "relaxed_in": "r²SCAN", "starting_structure": "a calculated one from the Alexandria database"}, "ground_state": {"method": "r²SCAN", "program": "dft", "energy_above_hull_meV_per_atom": 2, "band_gap_eV": 2.74, "band_gap_with_spin_orbit_eV": 2.69, "magnetic_order": "none"}, "run_times": {"this_property": ["HSE06 single point with band energies, 2 runs (12 atoms): 15 s (18 k-points, bands at 1 k-point) and 36 s (36 k-points, bands at 4 k-points) on 16 vCPUs (Intel Xeon).", "HSE06+SOC single point with band energies (12 atoms, 18 k-points, bands at 1 k-point): 1.9 min on 16 vCPUs (Intel Xeon).", "Together these used 45 vCPU-minutes."]}}